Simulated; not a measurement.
{"formula": "ErCl3", "space_group": "C2/m", "property": "relaxed structure and ground state", "method": {"name": "r²SCANh", "program": "our DFT code", "in_general": "The crystal is relaxed with density functional theory in our DFT code, a plane-wave PAW code, using r²SCANh, a hybrid of r²SCAN with a tenth of exact exchange, with spin. DFT starts from a learned potential's guess (PET-MAD or PET-OMat) where that lies near the starting structure, and from the starting structure too where the guess goes far. A few collinear magnetic orders are tried wherever a moment survives, and the relaxation keeps the starting symmetry unless such an order lowers it. All this is at 0 K, for perfectly ordered crystals, without zero-point energy, spin–orbit coupling, a Hubbard U or long-range dispersion forces. Here r²SCAN relaxes each crystal first and searches its magnetic orders. r²SCANh then relaxes it again on a coarser k-mesh, and its energy is corrected to the usual mesh by the change that r²SCAN shows between the two. That leaves an error of about 2 meV per atom in an insulator, and up to 20 in a metal. Where both functionals give a crystal no moments and a gap of over 0.15 eV, and r²SCAN shows that the coarser mesh displaces its structure, that is corrected in the same way.", "caveats": ["Holding 4f in the core can leave false steps in formation energy against La and Lu, which keep it in the valence. We haven't measured them in r²SCANh. A frozen 4f shell overstates the lanthanides' contraction. In our r²SCAN tests against measured cells, insulators' volumes were typically 2% too large with Pr or Nd and 1 to 2% too small with Dy to Tm, against 0.5% too large with Y, La or Lu.", "Our PAW files hold the 4f electrons of Er in the core, as those of a trivalent ion, so its 4f moments and levels are left out unless a method treats that shell by name."]}, "notes": ["Er is calculated as trivalent, with its 4f electrons held in the core, so their moment and levels are left out. Its PAW file is pslibrary's, regenerated by Quantum ESPRESSO 7.5's atomic code with an added f projector that was set by agreement with VASP.", "Holding 4f in the core can leave false steps in formation energy against La and Lu, which keep it in the valence. We haven't measured them in r²SCANh. A frozen 4f shell overstates the lanthanides' contraction. In our r²SCAN tests against measured cells, insulators' volumes were typically 2% too large with Pr or Nd and 1 to 2% too small with Dy to Tm, against 0.5% too large with Y, La or Lu."], "structure": {"cell": {"a": 6.823, "b": 11.785, "c": 6.581, "beta": 109.66}, "sites": [["Er", "4g", 0, 0.1665, 0], ["Cl", "4i", 0.208, 0, 0.2388], ["Cl", "8j", 0.2408, 0.1827, 0.7648]], "relaxed_in": "r²SCANh", "starting_structure": "a measured one from the Crystallography Open Database", "before_relaxation": {"space_group": "C2/m", "cell": {"a": 6.804, "b": 11.746, "c": 6.319, "beta": 110.85}, "sites": [["Er", "4g", 0, 0.1662, 0], ["Cl", "4i", 0.2199, 0, 0.2475], ["Cl", "8j", 0.2411, 0.1776, 0.7537]]}}, "values": {"volume_Å3_per_atom": 31.14, "density_g_per_cm3": 3.65, "band_gap_eV": 6.27, "least_direct_gap_eV": 6.34, "magnetic_order_without_4f_moments": "none"}, "measured": ["Measured at an unlisted temperature: a = 6.804 Å, b = 11.746 Å, c = 6.319 Å and β = 110.85° (European Physical Journal B, 2000; COD 6000034). The relaxed volume is 5.6% larger. In the measured cell, the relaxed fractional coordinates put every atom within 0.10 Å of its measured place."], "notes_on_the_results": {"notes": ["Relaxed ErCl₃: space group C2/m, 8 atoms in the primitive cell, 31.14 Å³ per atom, 3.65 g/cm³", "Neighbours: Er has 6 Cl (2 at 2.61 and 4 at 2.62 Å) [ErCl₆ octahedron, angles 82 to 95°]. Cl1 has 2 Er at 2.61 Å (97° apart). Cl2 has 2 Er at 2.62 Å (98° apart). The shortest Er–Er distance is 3.92 Å.", "The strongest bonds, judged by their lengths, form layers, and the shortest contact between those is Cl–Cl at 3.87 Å.", "DFT ends in this structure both from the starting structure and from a learned potential's guess. Those two relaxations were in r²SCAN, from whose result r²SCANh went on.", "Formation energy: −2.667 eV per atom, from hcp Er (space group P6_3/mmc) and Cl₂ molecules.", "Magnetism: no moments. Er's 4f moment is left out, since its 4f electrons are held in the core.", "r²SCAN had relaxed the crystal to 31.13 Å³ per atom.", "Band gap (r²SCANh): 6.27 eV, indirect, from a point near k = (0, 0.22, 0) to the zone-boundary point k = (0, 1, 0). The least direct gap is 6.34 eV, at the zone-boundary point k = (0, 1, 0). On this structure r²SCAN's gap is 5.51 eV, and its least direct gap is 5.57 eV. Here k is in the reciprocal axes of the conventional cell."]}, "run_times": {"this_calculation": ["Our DFT code, r²SCAN single point, 4 runs (8 atoms): from 3 s (18 k-points) to 7 s (180 k-points) on 4 vCPUs (AMD EPYC), summing to 23 s.", "Our DFT code, r²SCAN relaxation, 4 runs (8 atoms): from 5 s (36 k-points, 2 steps) to 9 s (32 k-points, 7 steps) on 4 vCPUs (AMD EPYC), summing to 25 s.", "Our DFT code, r²SCAN relaxation (8 atoms, 180 k-points, 2 steps): 8 s on 16 vCPUs (Intel Xeon).", "Our DFT code, r²SCANh relaxation (8 atoms, 18 k-points, 4 steps): 61 s on 16 vCPUs (AMD EPYC).", "Our DFT code, r²SCAN single point with band energies, 2 runs (8 atoms, 36 k-points): 5 s (bands at 15 k-points) and 9 s (bands at 98 k-points) on 4 vCPUs (AMD EPYC).", "Our DFT code, r²SCANh single point with band energies (8 atoms, 3×3×3 k-mesh, bands at 6 k-points): 33 s on 16 vCPUs (AMD EPYC).", "Together these used 31 vCPU-minutes."]}}